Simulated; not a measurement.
{"formula": "Ba6SbS4", "space_group": "Cmcm", "property": "Mössbauer parameters", "of": {"nucleus": "121Sb"}, "method": {"name": "r²SCAN+rVV10", "program": "dft", "known_error": "In our tests its isomer shifts missed 16 measured ones by 0.5 mm/s on average, and its quadrupole couplings missed 83 measured ones of various elements, three of them Sb's, by 10% in the median."}, "notes": ["The parameters are for atoms at rest. Velocities are for the γ ray of 37.13 keV. The coupling is eQVzz, for the ground level's tabulated quadrupole moment Q of −543 mb (Stone, IAEA, INDC(NDS)-0833, 2021).", "The hyperfine field rests on the calculated magnetic order, leaves out its orbital and dipolar parts, and isn't given as a value. At Sb in Pd₂MnSb it was 15% too large (Phys. Rev. C 13, OSTI 7362589).", "The isomer shift is against InSb, from the density at the nucleus by a straight line that is fitted to the measured shifts of 16 sites. In our tests that line put InSb itself at +0.47 mm/s, and not at zero. How well it ranks similar crystals hasn't been tested.", "Spin–orbit coupling is left out, which can move the gradients at and beside Sb. In our tests it moved some heavy elements' by next to nothing, and Bi's in Bi₂Se₃ by over half.", "The gradients are those of the magnetic state, whose order, uneven filling of the orbitals or slight distortion can give a site a gradient or an asymmetry that the structure's symmetry forbids.", "The remaining notes are on the crystal's structure and ground state.", "r²SCAN+rVV10 can give a metal moments that are too large, or that the real one lacks, and can choose the wrong order."], "caution": "The crystal's structure or ground state is in some doubt; see the notes after the results.", "structure": {"cell": {"a": 4.642, "b": 14.879, "c": 22.99}, "sites": [["Ba", "4a", 0, 0, 0], ["Ba", "4c", 0, 0.1687, 0.25], ["Ba", "8f", 0, 0.2725, 0.5846], ["Ba", "8f", 0, 0.457, 0.1621], ["Sb", "4c", 0, 0.8415, 0.25], ["S", "8f", 0, 0.0936, 0.1221], ["S", "8f", 0, 0.3624, 0.0407]], "relaxed_in": "r²SCAN+rVV10", "starting_structure": "a calculated one from the Alexandria database"}, "values": {"sites": {"Sb": {"isomer_shift_mm_per_s": 1.04, "quadrupole_coupling_mm_per_s": 5.8, "Vzz_1e21_V_per_m2": -13.2, "asymmetry": 0.43, "Vzz_axis": "along a", "contact_hyperfine_field_T": null}}}, "ground_state": {"method": "r²SCAN+rVV10", "program": "dft", "energy_above_hull_meV_per_atom": 32, "magnetic_order": "ferromagnetic", "kind_of_order_is_decided_in_this_method": false}, "notes_on_the_results": {"notes": ["At Sb the calculation gives a contact hyperfine field of +5.2 T, counted as positive along the crystal's net spin moment.", "By Löwdin's projections, Sb's valence shell holds 1.54 s and 4.00 p electrons, of which the p orbital along the axis of Vzz holds 1.37 electrons, and the two across it 1.32 each on average. These counts move charge from anions to cations, so they compare only between sites with like neighbours, and to about 0.03 electron. In our tests an imbalance of under 0.2 electron followed the gradient poorly. In a few test crystals an s electron was worth about −19 mm/s of shift, and a p electron +1.", "The remaining notes are on the crystal's structure and ground state.", "The magnetic order is undecided, since a rougher run with opposed spins, which are slight within the atomic spheres, ended near or below parallel spins and wasn't followed up.", "The ground state's bands, in r²SCAN+rVV10, touch or overlap only slightly, and that functional can close a real gap."]}, "run_times": {"this_property": ["r²SCAN+rVV10 single point with electric field gradients, 2 runs (22 atoms, spin-polarised): 2.4 min (225 k-points) and 3.8 min (300 k-points) on 16 vCPUs (AMD EPYC).", "r²SCAN+rVV10 single point (22 atoms, 225 k-points, spin-polarised): 3.7 min on 16 vCPUs (AMD EPYC).", "Together these used 2.6 vCPU-hours."]}}